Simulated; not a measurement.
{"formula": "La4CuGe3", "space_group": "Pmm2", "property": "plasma frequency and Fermi velocity", "method": {"name": "r²SCAN", "program": "The DFT code and BoltzTraP2 26.3.1", "known_error": "In our tests on 28 metals, its plasma frequencies missed the measured ones by 13% in the median and were mostly too high, most of all in the magnets Fe and FeSn, at 1.7 and 2.6 times the measured."}, "notes": ["BoltzTraP2 interpolated the bands from 448 irreducible k-points. The sums over the Fermi surface are at 300 K, without spin–orbit coupling. The plasma frequency is Drude's, unscreened. All electrons are taken to have one mean free path λ, which isn't calculated. Correlations that make electrons heavier are left out.", "These are the figures of the magnetic order that is given, and can change much with that order.", "The remaining notes are on the crystal's structure and ground state.", "r²SCAN can give a metal moments that are too large, or that the real one lacks, and can choose the wrong order."], "values": {"plasma_frequency_eV": 1.84, "rms_fermi_velocity_1e5_m_per_s": 2.58, "resistivity_times_mean_free_path_1e-16_ohm_m2": 39.7, "lowest_plasma_frequency_eV": 1.2, "highest_plasma_frequency_eV": 2.51, "resistivity_times_mean_free_path_along_best_axis_1e-16_ohm_m2": 22.4, "resistivity_times_mean_free_path_along_worst_axis_1e-16_ohm_m2": 86.2, "spin_polarisation_of_current_percent": 36}, "structure": {"cell": {"a": 4.2, "b": 4.465, "c": 11.462}, "sites": [["La", "1a", 0, 0, 0], ["La", "1b", 0, 0.5, 0.4975], ["La", "1c", 0.5, 0, 0.7168], ["La", "1d", 0.5, 0.5, 0.2191], ["Cu", "1a", 0, 0, 0.3037], ["Ge", "1b", 0, 0.5, 0.7839], ["Ge", "1c", 0.5, 0, 0.4283], ["Ge", "1d", 0.5, 0.5, 0.9318]], "relaxed_in": "r²SCAN", "starting_structure": "a calculated one from the Alexandria database"}, "ground_state": {"method": "r²SCAN", "program": "dft", "energy_above_hull_meV_per_atom": 121, "magnetic_order": "ferrimagnetic", "kind_of_order_is_decided_in_this_method": false}, "notes_on_the_results": {"notes": ["The plasma frequency is 2.51 eV along a, 1.57 along b and 1.20 along c, with a root mean square of 1.84.", "The resistivity times λ is 22.4 × 10⁻¹⁶ Ω m² along a, 51.9 along b and 86.2 along c, with a harmonic mean of 39.7.", "The mean plasma frequency is 1.52 eV for the majority spin and 1.04 eV for the minority spin, which add in squares. In these sums the two spins have 0.34 and 0.18 states per eV and atom, with root-mean-square velocities of 2.65 and 2.46 × 10⁵ m/s. With one relaxation time, the current's spin polarisation is 36%, in favour of the majority spin."]}, "run_times": {"this_property": ["r²SCAN single point with band energies, 5 runs (8 atoms, 504 k-points, spin-polarised): from 32 s (bands at 72 k-points) to 80 s (bands at 320 k-points) on 16 vCPUs (AMD EPYC), summing to 5.0 min.", "BoltzTraP2, band interpolation and Boltzmann transport, 3 runs (8 atoms): from 4 s (11 bands, 72 irreducible k-points) to 5 s (12 bands, 448 irreducible k-points) on 4 vCPUs (AMD EPYC), summing to 13 s.", "Together these used 81 vCPU-minutes."]}}